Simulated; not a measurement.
{"formula": "C15H12Br2N2O3", "space_group": "Cc", "property": "self-trapping of a carrier as a small polaron", "of": {"carrier": "electron"}, "method": {"name": "r²SCAN+rVV10 supercell at one k-point, searched from several distortions in PBEsol, with the carrier's self-interaction avoided by taking its energy from an orbital of the distorted, neutral cell and its forces from a run with a twentieth of it, and corrected for the cell's size", "program": "VASP 6.6.1, with our DFT code for the permittivities, and pydefect 0.10.1 for the correction", "known_error": "In 34 cases in oxides and halides, of which only three were free holes, it agreed with measurement on whether a carrier traps itself."}, "notes": ["The remaining notes are on the crystal's structure and ground state.", "In a crystal of molecules, the gap in r²SCAN+rVV10 was typically 35 to 45% narrower than by G₀W₀ in our tests."], "values": {"trapping_energy_eV": null}, "structure": {"cell": {"a": 10.434, "b": 12.882, "c": 10.793, "beta": 94.83}, "sites": [["C", "4a", 0, 0.0243, 0], ["C", "4a", 0.0058, 0.1066, 0.0832], ["C", "4a", 0.0199, 0.2746, 0.2472], ["C", "4a", 0.1499, 0.3526, 0.8026], ["C", "4a", 0.159, 0.2643, 0.7308], ["C", "4a", 0.1933, 0.3483, 0.928], ["C", "4a", 0.2112, 0.1715, 0.7798], ["C", "4a", 0.2455, 0.2587, 0.981], ["C", "4a", 0.2547, 0.1694, 0.9079], ["C", "4a", 0.3034, 0.0744, 0.9658], ["C", "4a", 0.3543, 0.1817, 0.3686], ["C", "4a", 0.3984, 0.3662, 0.3418], ["C", "4a", 0.4019, 0.2815, 0.4232], ["C", "4a", 0.4452, 0.4626, 0.3792], ["C", "4a", 0.4552, 0.297, 0.5466], ["H", "4a", 0.0137, 0.3508, 0.2901], ["H", "4a", 0.0397, 0.0499, 0.531], ["H", "4a", 0.0529, 0.0959, 0.1754], ["H", "4a", 0.1205, 0.2526, 0.2431], ["H", "4a", 0.1064, 0.4226, 0.7625], ["H", "4a", 0.2531, 0.0299, 0.7626], ["H", "4a", 0.2774, 0.2542, 0.079], ["H", "4a", 0.3309, 0.0746, 0.0657], ["H", "4a", 0.3582, 0.3538, 0.2472], ["H", "4a", 0.3728, 0.1059, 0.5396], ["H", "4a", 0.4383, 0.4732, 0.8143], ["H", "4a", 0.4701, 0.2827, 0.8007], ["O", "4a", 0.2174, 0.0884, 0.7067], ["O", "4a", 0.3208, 0.1724, 0.2569], ["O", "4a", 0.4569, 0.2148, 0.6253], ["N", "4a", 0.3088, 0.0072, 0.397], ["N", "4a", 0.349, 0.0981, 0.4467], ["Br", "4a", 0.0904, 0.2657, 0.5631], ["Br", "4a", 0.1716, 0.4679, 0.027]], "relaxed_in": "r²SCAN+rVV10", "starting_structure": "a measured one from the Crystallography Open Database"}, "ground_state": {"method": "r²SCAN+rVV10", "program": "our DFT code", "energy_above_hull_meV_per_atom": 325, "magnetic_order": "none"}, "notes_on_the_results": {"notes": ["The supercell has 136 atoms, and its images lie 10.4 Å apart. In that cell, at one mean-value k-point, away from Γ, VASP relaxed four starting distortions with PBEsol, in which none gave a state that counts as trapped, and then the likeliest of them with r²SCAN+rVV10. In r²SCAN+rVV10, at that k-point, the undistorted cell's lowest empty orbital is 65% on C, 18% on N and 16% on O, counting only what lies within spheres about the atoms, which would miss much of it if it is s-like. The electron's level is the energy of the lowest empty orbital of the distorted, neutral cell.", "Self-trapping energy: not settled, since the electron keeps mostly to one part of the cell, but no two atoms hold a fifth of its orbital, which is the least that counts as localised here.", "No starting structure that finished left the electron localised.", "The remaining notes are on the crystal's structure and ground state.", "Its volume ends 6% smaller than in the measured structure from which it began. The calculation leaves out thermal and zero-point expansion."]}, "run_times": {"this_property": ["Our DFT code, r²SCAN single point, 2 runs (68 atoms): 25 s (18 k-points) and 53 s (63 k-points) on 16 vCPUs (Intel Xeon).", "Our DFT code, r²SCAN single point with band energies, 2 runs (68 atoms, 18 k-points): 22 s (bands at 12 k-points) and 48 s (bands at 52 k-points) on 16 vCPUs (Intel Xeon).", "Our DFT code, r²SCAN DFPT Γ-point phonons, permittivity and Born charges with their ground state (68 atoms, 30 k-points, further k-points of its own for the field's response): 17 min on 16 vCPUs (Intel Xeon)."]}}